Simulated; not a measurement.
{"formula": "AlIrBr6", "space_group": "C2", "property": "lattice thermal conductivity", "of": {"temperature_K": 300}, "method": {"name": "the phonons' Boltzmann equation with three-phonon, four-phonon and isotope scattering, and wave-like tunnelling between branches, on forces from r²SCAN+rVV10", "program": "The DFT code, phono3py 4.13 and FourPhonon 1.3, with our own scripts for the force constants", "known_error": "In our test of r²SCAN+rVV10 near 300 K on 14 crystals of layers or chains, and none of molecules, it was typically a factor of 1.4 from the measured value, and mostly too high."}, "notes": ["The crystal is taken as perfectly ordered, and any mixing of its elements on one kind of site, as in a solid solution, would usually lower the conductivity, and greatly if their masses differ widely.", "The conductivity is a mean over directions, for the perfect lattice as it is at 0 K, whether or not that survives to this temperature.", "The force constants were fitted to the forces in 178 randomly displaced supercells, with Born charges found by perturbation theory with r²SCAN.", "Across weak bonds the value is the least sure: in three layered crystals, other random supercells moved it by 11 to 24%, and the ratio of the best direction to the worst by up to 37%.", "The strongest bonds set the cubic forces' share, which says little of a loosely held atom.", "The carriers' medians are weighted by the heat that each mode carries, and that of the free path needn't be the product of the other two. These medians follow whichever modes still carry the heat, so more scattering can raise them.", "The carriers' speed along a direction is only its part that way, and the figures that name no direction are of the mean.", "Branches are counted from the lowest at each wavevector.", "The phonons' mesh has 1,210 wavevectors, and a listed mode's share of the heat is that of all its equivalent wavevectors together. The modes nearest Γ also stand for the longer waves that the mesh misses, so their shares, and those of the lowest frequencies, depend on the mesh.", "Tunnelling between branches is in the conductivity, and is left out of the shares of the heat and of the medians.", "The grains' walls are taken to scatter every phonon. The values by axis within one grain include tunnelling.", "An element's sites are numbered in the order in which the structure lists them.", "Wavevectors q are in the reciprocal axes of the conventional cell.", "The values leave out spin–orbit coupling.", "The remaining notes are on the crystal's structure and ground state.", "In our tests on compounds of Rh, Ir, Pd, Pt or Au with oxygen or a halogen, the gap in r²SCAN+rVV10 was typically 30 to 50% narrower than HSE06's, which may itself be too wide."], "values": {"conductivity_W_per_m_K": 4.6, "conductivity_by_axis_W_per_m_K": {"a": 6.5, "b": 6.2, "c": 1.6}, "principal_conductivities_W_per_m_K": [0.99, 6.2, 6.5], "isotopically_pure_conductivity_W_per_m_K": 4.6, "conductivity_in_100_nm_grains_W_per_m_K": 2.9, "conductivity_by_axis_within_one_100_nm_grain_W_per_m_K": {"a": 4.1, "b": 3.9, "c": 0.97}, "frequency_below_which_heat_is_carried_in_100_nm_grains_cm-1": {"50%": 44, "90%": 105}, "percent_of_heat_by_the_lowest_three_branches_in_100_nm_grains": 80, "lattice_thermal_diffusivity_mm2_per_s": 3.1, "isochoric_heat_capacity_MJ_per_m3_K": 1.48, "heat_carriers": {"median_free_path_nm": 46, "median_speed_km_per_s": 1.8, "median_lifetime_ps": 23, "percent_of_heat_capacity_that_carries_half_the_heat": 2.0}, "heat_carriers_along_the_best_direction": {"median_speed_km_per_s": 1.6, "median_lifetime_ps": 21, "percent_of_heat_capacity_that_carries_half_the_heat": 1.3}, "heat_carriers_along_the_worst_direction": {"median_speed_km_per_s": 1.1, "median_lifetime_ps": 31, "percent_of_heat_capacity_that_carries_half_the_heat": 0.35}, "frequency_below_which_heat_is_carried_cm-1": {"50%": 37, "90%": 80}, "percent_of_heat_by_frequency_cm-1": {"0 to 20": 16, "20 to 40": 39, "40 to 60": 22, "60 to 80": 13, "80 to 100": 2, "100 to 120": 4, "over 120": 3}, "percent_of_heat_by_branch": {"1": 18, "2": 28, "3": 39, "4": 4, "5": 1, "6": 1, "7 to 24": 8}, "modes_that_carry_the_most_heat": [{"branch": 3, "at": "q = (0, 1/5, 1/11)", "equivalent_wavevectors": 4, "frequency_cm-1": 23, "speed_km_per_s": 3.4, "lifetime_ps": 73, "percent_of_heat": 2.1}, {"branch": 3, "at": "q = (0, 1/5, 0)", "equivalent_wavevectors": 2, "frequency_cm-1": 22, "speed_km_per_s": 3.5, "lifetime_ps": 98, "percent_of_heat": 2.1}, {"branch": 3, "at": "q = (1/11, 0, 0)", "equivalent_wavevectors": 2, "frequency_cm-1": 17, "speed_km_per_s": 3.5, "lifetime_ps": 120, "percent_of_heat": 1.8}, {"branch": 3, "at": "q = (1/11, 0, −1/11)", "equivalent_wavevectors": 2, "frequency_cm-1": 18, "speed_km_per_s": 3.4, "lifetime_ps": 110, "percent_of_heat": 1.6}, {"branch": 3, "at": "q = (1/11, 1/5, −1/11)", "equivalent_wavevectors": 4, "frequency_cm-1": 28, "speed_km_per_s": 3.3, "lifetime_ps": 52, "percent_of_heat": 1.4}, {"branch": 3, "at": "q = (1/11, 1/5, 0)", "equivalent_wavevectors": 4, "frequency_cm-1": 27, "speed_km_per_s": 3.4, "lifetime_ps": 45, "percent_of_heat": 1.3}, {"branch": 2, "at": "q = (1/11, 0, 0)", "equivalent_wavevectors": 2, "frequency_cm-1": 10, "speed_km_per_s": 2.1, "lifetime_ps": 210, "percent_of_heat": 1.2}, {"branch": 2, "at": "q = (0, 1/5, 0)", "equivalent_wavevectors": 2, "frequency_cm-1": 13, "speed_km_per_s": 2.1, "lifetime_ps": 140, "percent_of_heat": 1.0}], "heat_capacity_weighted_anharmonic_linewidth_percent_of_frequency": 0.96, "cubic_forces_at_classical_thermal_displacements_percent_of_harmonic": 16, "four_phonon_percent_of_heat_carrying_phonons_scattering": 7, "tunnelling_percent_of_conductivity": 1}, "structure": {"cell": {"a": 6.329, "b": 10.954, "c": 6.439, "beta": 108.27}, "sites": [["Al", "2a", 0, 0, 0], ["Ir", "2a", 0, 0.3335, 0], ["Br", "4c", 0.2211, 0.1674, 0.2335], ["Br", "4c", 0.2494, 0.3424, 0.7687], ["Br", "4c", 0.2482, 0.4908, 0.2311]], "relaxed_in": "r²SCAN+rVV10", "starting_structure": "a guess, made by putting other elements into another crystal's structure, and relaxing or resizing it with learned potentials"}, "ground_state": {"method": "r²SCAN+rVV10", "program": "dft", "energy_above_hull_meV_per_atom": 0, "magnetic_order": "none"}, "notes_on_the_results": {"notes": ["The direction of the lowest principal value lies 1° from the normal to a and b.", "The conductivity would be 9% higher without four-phonon scattering, and 8% lower in the relaxation-time approximation.", "Our own correction for the longest sound waves, which phono3py's mesh samples poorly, gives 8% of the conductivity.", "By the fitted force constants, the lowest optical mode at Γ is 78 cm⁻¹, with 100% of its kinetic energy on Br (53% on Br2 and 45% on Br3); and the lowest mode of the waves that double the cell, at q = (0, 0, 1/2), is 19 cm⁻¹, moving the atoms mostly along b, with 68% of its kinetic energy on Br (23% on Br2 and 23% on Br3) and 28% on Ir. Under 40 cm⁻¹ the fit can be off by tens of cm⁻¹, and can hide a weak instability. A mode can be low because its atoms are heavy, so these shares needn't show which atom is held most loosely.", "A separate calculation of its harmonic spectrum, by frozen waves, found no imaginary mode at its own wavevectors."]}, "run_times": {"this_property": ["Drawing of randomly displaced supercells: 1 s on 4 vCPUs (AMD EPYC).", "r²SCAN+rVV10 single point, 168 runs: from 8 s (24 atoms, 4 k-points) to 34 s (40 atoms, 4 k-points) on 4 vCPUs (Intel Xeon), summing to 50 min.", "r²SCAN+rVV10 single point, 14 runs: from 6 s to 23 s (both of those: 32 atoms, 2×2×2 k-mesh) on 16 vCPUs (Intel Xeon), summing to 2.8 min.", "r²SCAN DFPT permittivity and Born charges with their ground state (8 atoms, 84 k-points, further k-points of its own for the field's response): 16 s on 16 vCPUs (Intel Xeon).", "phono3py and FourPhonon, phonon Boltzmann transport with three-phonon scattering and randomly sampled four-phonon processes, after a fit of force constants to given forces (8 atoms, 1,210 three-phonon q-points): 7.5 min on 16 vCPUs (AMD EPYC).", "Together these used 6.2 vCPU-hours."]}}